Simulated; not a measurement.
{"material": "amorphous Si₈₁N₁₉ at 2.513 g/cm³", "nominal_atomic_percent": {"N": 19.0, "Si": 81.0}, "how_its_cells_were_made": "Learned potentials (NEPs) cooled 6 melts of about 100 atoms (starting temperature 2600 to 3100 K) at 5.2 to 86 K/ps, at the stated density. Of several coolings of each, the amorphous one of lowest energy was annealed by the learned potential PET-MAD. The amorphous ones were 6 from NEP89. VASP, in r²SCAN+rVV10 without spin, then relaxed each glass's atoms at 0 K. Springs hindered gas molecules from forming while it was hot. The density is an input. So fast a quench leaves far more dangling bonds than a real film has, and the composition may really crystallise or unmix.", "cell": "Number 1 of 6. One cell's values scatter about the glass's.", "atoms_in_the_cell": {"N": 20, "Si": 84}, "structure": {"method": "A learned potential's quench, last relaxed in r²SCAN+rVV10 by our DFT code.", "cubic_cell_side_angstrom": 12.037, "positions_angstrom": {"N": [[10.69, 9.53, 5.57], [10.23, 6.77, 7.42], [1.39, 10.28, 9.87], [7.14, 3.82, 5.77], [0.33, 1.73, 11.3], [6.53, 8.56, 8.14], [4.49, 4.74, 6.67], [7.74, 8.76, 5.42], [11.91, 8.89, 8.0], [8.69, 11.29, 5.64], [8.51, 1.6, 6.85], [7.27, 11.38, 8.07], [11.27, 3.7, 9.67], [5.24, 7.5, 5.77], [9.12, 9.35, 7.75], [2.83, 0.25, 11.3], [9.07, 4.2, 7.76], [7.57, 6.32, 6.75], [0.44, 11.18, 0.31], [9.91, 7.92, 9.93]], "Si": [[1.93, 9.89, 5.45], [10.36, 4.65, 10.88], [5.02, 8.5, 9.09], [3.24, 5.41, 1.53], [11.36, 11.99, 7.93], [4.29, 10.78, 2.04], [8.42, 2.95, 1.95], [9.91, 5.39, 4.37], [11.92, 10.08, 6.69], [6.59, 0.18, 11.39], [6.37, 11.23, 3.18], [10.17, 6.61, 2.37], [11.31, 1.69, 4.81], [7.02, 2.47, 10.77], [6.03, 0.18, 8.98], [4.12, 5.31, 11.39], [7.71, 9.78, 8.64], [10.66, 1.25, 11.53], [2.01, 4.25, 3.42], [4.02, 3.51, 7.91], [0.72, 2.79, 9.99], [12.03, 11.95, 3.34], [10.23, 11.67, 9.95], [6.75, 7.82, 6.57], [2.11, 10.58, 3.16], [8.95, 6.47, 10.22], [11.26, 6.32, 6.06], [3.49, 7.45, 2.69], [6.07, 2.52, 8.62], [4.47, 1.93, 4.98], [3.36, 2.37, 3.05], [8.28, 10.57, 10.8], [5.21, 7.47, 11.28], [9.1, 2.93, 11.75], [1.3, 1.14, 8.42], [2.48, 11.61, 9.73], [0.13, 3.58, 2.2], [1.43, 6.53, 0.62], [7.6, 0.17, 6.58], [10.71, 10.03, 3.88], [4.28, 10.74, 8.67], [1.38, 1.55, 2.24], [8.95, 11.64, 3.94], [6.92, 1.05, 1.76], [7.8, 3.12, 7.19], [11.51, 5.3, 0.79], [7.75, 5.38, 5.25], [2.8, 1.74, 6.69], [1.21, 2.97, 5.39], [0.47, 4.62, 6.91], [1.28, 8.78, 9.02], [1.37, 0.62, 0.14], [5.63, 12.01, 5.27], [8.78, 5.91, 7.89], [10.25, 1.58, 6.85], [5.46, 4.01, 5.35], [3.7, 11.21, 6.44], [1.57, 5.7, 8.72], [10.25, 3.24, 3.46], [12.0, 10.41, 10.86], [11.73, 8.24, 2.86], [10.34, 8.24, 8.3], [0.76, 7.71, 4.93], [6.08, 5.54, 3.59], [5.68, 3.81, 0.07], [10.98, 8.38, 11.25], [10.71, 3.57, 7.99], [0.82, 7.07, 10.53], [9.06, 9.67, 6.08], [3.91, 8.81, 0.81], [7.06, 4.87, 1.57], [2.48, 6.28, 4.48], [7.23, 9.01, 3.73], [8.44, 8.12, 1.84], [5.34, 7.68, 4.01], [7.4, 6.81, 0.13], [4.84, 2.12, 1.33], [3.04, 7.49, 8.13], [9.54, 9.72, 0.6], [1.66, 8.72, 1.68], [2.76, 4.11, 9.85], [4.32, 0.21, 0.2], [3.97, 6.4, 6.29], [10.96, 11.62, 1.18]]}}, "density": {"method": "It's an input.", "g_per_cm3": 2.51}, "pressure": {"method": "The static pressure at that density, in r²SCAN+rVV10 by our DFT code.", "known_error": "It was within 1.5 GPa of VASP's in 19 films. It depends on the quench, and isn't a prediction of a deposited film's stress.", "gpa": 1.4}, "thermal_conductivity": {"method": "Calculated by the harmonic theory of Allen and Feldman, in r²SCAN+rVV10 without spin, by our plane-wave PAW DFT code. That relaxed the cell's atoms again at its volume, to 0.003 eV/Å, and found its force constants by perturbation theory, at 500 eV and the k-point (¼, ¼, ¼). They were interpolated to 4×4×4 wavevectors. The long-ranged forces of the Born charges are left out in this cell, where the filled and empty levels at that k-point, which may be a defect's, lie within 0.5 eV, and the levels there are smeared by 0.05 eV. A mode's diffusivity sums its couplings to the others by the heat flux, and we gave that sum's delta function a Gaussian's standard deviation of 1.2 meV, which is four spacings of the lower half of the modes. The modes have Bose–Einstein statistics, and the structure is frozen at every temperature. Anharmonicity, the long free paths of sound waves, any electrons' heat and a film's interfaces are left out.", "known_error": "It failed its check, and can read far too low. For 17 films of silicon nitride, silicon and carbon at room temperature, it gave a median 0.7 of the measured value, and 0.4 to 1.0 for eight in ten. It told them apart no better than one constant does. Hydrogenated silicon came out at a third of the measured value, and a bulk diamond-like carbon at under a tenth. Three carbon films read 0.8 to 1.5 at room temperature, and 0.4 to 0.9 at 100 K.", "cautions": ["Some of these results are doubtful; see the notes after them."], "at_300_k_w_per_m_k": 0.784, "along_x_y_and_z_at_300_k_w_per_m_k": [0.823, 0.795, 0.735], "by_temperature_w_per_m_k": {"100 K": 0.432, "150 K": 0.592, "200 K": 0.688, "250 K": 0.747, "300 K": 0.784, "400 K": 0.826, "500 K": 0.848, "600 K": 0.861}, "notes_on_the_results": {"cautions": ["In this cell, halving or doubling the Gaussian changes the value at 100 K by 15%."]}}, "run_times": ["r²SCAN+rVV10 relaxation, perturbation theory and Allen–Feldman sums in our DFT code (104 atoms): 718 s on 16 vCPUs (AMD EPYC)."]}